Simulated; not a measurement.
{"formula": "Ca3In2Sn3", "space_group": "Cmcm", "property": "plasma frequency and Fermi velocity", "method": {"name": "r²SCAN", "program": "The DFT code and BoltzTraP2 26.3.1", "known_error": "In our tests on 28 metals, its plasma frequencies missed the measured ones by 13% in the median and were mostly too high, most of all in the magnets Fe and FeSn, at 1.7 and 2.6 times the measured."}, "notes": ["BoltzTraP2 interpolated the bands from 1528 irreducible k-points. The sums over the Fermi surface are at 300 K, without spin–orbit coupling. The plasma frequency is Drude's, unscreened. All electrons are taken to have one mean free path λ, which isn't calculated. Correlations that make electrons heavier are left out."], "structure": {"cell": {"a": 4.727, "b": 12.139, "c": 15.974}, "sites": [["Ca", "4c", 0, 0.1698, 0.25], ["Ca", "8f", 0, 0.4411, 0.1137], ["In", "8f", 0, 0.2569, 0.6037], ["Sn", "4c", 0, 0.8919, 0.25], ["Sn", "8f", 0, 0.1156, 0.0481]], "relaxed_in": "r²SCAN", "starting_structure": "a calculated one from the Alexandria database"}, "values": {"plasma_frequency_eV": 2.39, "rms_fermi_velocity_1e5_m_per_s": 3.39, "resistivity_times_mean_free_path_1e-16_ohm_m2": 32.5, "lowest_plasma_frequency_eV": 2.16, "highest_plasma_frequency_eV": 2.53, "resistivity_times_mean_free_path_along_best_axis_1e-16_ohm_m2": 30.0, "resistivity_times_mean_free_path_along_worst_axis_1e-16_ohm_m2": 36.5}, "ground_state": {"method": "r²SCAN", "program": "dft", "energy_above_hull_meV_per_atom": 69, "magnetic_order": "none"}, "notes_on_the_results": {"notes": ["The plasma frequency is 2.53 eV along c, 2.48 along b and 2.16 along a, with a root mean square of 2.39. On their own k-mesh, these sums have 0.55 states per eV and atom at the Fermi level.", "The resistivity times λ is 30.0 × 10⁻¹⁶ Ω m² along c, 31.7 along b and 36.5 along a, with a harmonic mean of 32.5."]}, "run_times": {"this_property": ["r²SCAN single point with band energies, 10 runs (16 atoms, 120 k-points): from 18 s (bands at 42 k-points) to 1.7 min (bands at 320 k-points) on 16 vCPUs (AMD EPYC), summing to 8.8 min.", "BoltzTraP2, band interpolation and Boltzmann transport, 5 runs (16 atoms): from 2 s (7 bands, 42 irreducible k-points) to 13 s (8 bands, 1,528 irreducible k-points) on 4 vCPUs (AMD EPYC), summing to 25 s.", "Together these used 2.4 vCPU-hours."]}}